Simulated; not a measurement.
{"material": "amorphous Si₅₁Y₂₅La₁₈Zr₆ oxide", "nominal_atomic_percent": {"La": 6.46, "O": 64.09, "Si": 18.31, "Y": 8.98, "Zr": 2.15}, "how_its_cells_were_made": "The learned potential PET-MAD-S 1.6 cooled 6 melts of about 101 atoms (starting temperature 3900 to 4500 K) at 86 to 98 K/ps, with its pressure corrected to DFT's, to 45% of their starting temperature, and then to 300 K in a few ps. VASP, in r²SCAN+rVV10 without spin, then relaxed each glass's atoms and volume at 0 K. Springs kept the hot anions from pairing. So fast a quench leaves more disorder than a real glass has, and the composition may really crystallise or unmix.", "cell": "Number 1 of 6. One cell's values scatter about the glass's.", "atoms_in_the_cell": {"La": 7, "O": 64, "Si": 18, "Y": 9, "Zr": 2}, "structure": {"method": "A learned potential's quench, last relaxed in r²SCAN+rVV10 by our DFT code.", "cubic_cell_side_angstrom": 11.143, "positions_angstrom": {"La": [[9.65, 4.21, 1.81], [4.86, 4.08, 2.49], [2.18, 2.56, 10.37], [7.8, 11.02, 2.73], [7.14, 7.1, 3.18], [11.04, 6.49, 9.01], [10.69, 8.81, 2.65]], "O": [[8.54, 2.03, 1.51], [0.84, 7.35, 10.98], [10.46, 1.85, 9.78], [5.08, 10.44, 10.76], [9.34, 4.29, 10.55], [2.72, 5.48, 0.22], [10.79, 8.13, 4.92], [4.06, 1.17, 8.99], [10.04, 1.74, 5.08], [4.34, 2.41, 3.98], [7.96, 6.98, 5.43], [10.24, 0.07, 2.93], [4.2, 8.12, 7.05], [2.28, 6.15, 4.71], [7.35, 7.13, 0.39], [6.83, 4.04, 8.13], [2.38, 4.24, 2.95], [5.97, 0.32, 4.38], [7.94, 1.66, 6.96], [8.76, 9.38, 1.13], [5.13, 1.85, 6.41], [5.53, 9.33, 2.09], [6.15, 8.2, 9.19], [10.72, 10.38, 9.55], [8.13, 4.84, 3.47], [7.11, 8.86, 6.91], [10.3, 0.58, 7.38], [0.83, 11.0, 4.83], [9.65, 3.61, 8.0], [3.04, 2.28, 1.56], [1.56, 3.03, 6.27], [8.14, 10.07, 9.08], [0.02, 4.95, 3.78], [6.02, 5.15, 5.04], [5.85, 10.69, 8.0], [7.0, 2.45, 10.32], [6.9, 2.75, 4.45], [2.3, 8.77, 4.75], [8.59, 8.92, 3.7], [1.52, 6.69, 2.31], [9.61, 6.94, 1.54], [1.44, 1.01, 8.57], [8.46, 4.33, 5.99], [3.26, 10.97, 5.77], [8.71, 10.7, 5.5], [1.62, 8.06, 7.75], [0.91, 2.05, 3.43], [9.47, 8.06, 10.15], [9.92, 8.6, 7.69], [0.56, 4.18, 9.46], [5.19, 5.87, 10.6], [3.23, 8.02, 0.93], [2.92, 10.49, 3.11], [3.63, 4.09, 9.31], [8.46, 5.91, 8.34], [5.49, 8.17, 4.74], [0.17, 5.89, 6.75], [2.78, 0.26, 11.03], [5.99, 1.58, 1.56], [3.29, 6.86, 9.21], [0.65, 3.27, 1.16], [5.0, 6.36, 2.5], [6.93, 4.07, 1.12], [3.28, 9.6, 9.06]], "Si": [[2.07, 6.91, 0.73], [9.58, 9.33, 9.08], [11.05, 0.92, 4.02], [6.78, 9.44, 8.42], [8.29, 4.49, 7.6], [9.14, 0.89, 6.29], [1.5, 5.5, 3.46], [3.81, 10.93, 9.86], [2.33, 10.38, 4.6], [8.77, 7.89, 0.5], [5.56, 1.84, 4.83], [3.17, 8.2, 8.27], [10.28, 3.45, 9.52], [3.73, 5.51, 10.03], [7.36, 4.29, 4.77], [11.04, 0.65, 8.8], [1.72, 2.87, 2.28], [7.14, 2.45, 0.79]], "Y": [[10.96, 3.94, 5.85], [5.29, 10.04, 5.94], [6.28, 1.77, 8.35], [5.34, 8.21, 0.11], [4.26, 0.21, 1.6], [2.91, 1.67, 6.97], [7.14, 5.04, 10.22], [3.9, 8.12, 3.16], [6.04, 6.87, 6.48]], "Zr": [[8.95, 8.63, 5.75], [1.19, 7.38, 5.9]]}}, "density": {"method": "The volume that VASP's r²SCAN+rVV10 gave after the learned potential's quench.", "known_error": "It was 4% from the measured density (root mean square) in 45 oxide glasses and dense films.", "g_per_cm3": 4.18}, "thermal_conductivity": {"method": "Calculated by the harmonic theory of Allen and Feldman, in r²SCAN+rVV10 without spin, by our plane-wave PAW DFT code. That relaxed the cell's atoms again at its volume, to 0.003 eV/Å, and found its force constants by perturbation theory, at 500 eV and Γ. They were interpolated to 4×4×4 wavevectors, with the long-ranged forces of the Born charges. A mode's diffusivity sums its couplings to the others by the heat flux, and we gave that sum's delta function a Gaussian's standard deviation of 1.2 meV, which is four spacings of the lower half of the modes. The modes have Bose–Einstein statistics, and the structure is frozen at every temperature. Anharmonicity, the long free paths of sound waves, any electrons' heat and a film's interfaces are left out.", "known_error": "It usually reads low, and it failed its check on films. For about 55 bulk oxide glasses at room temperature, it gave a median 0.8 of the measured value, and 0.65 to 1.1 for eight in ten. About a quarter of those were measured as diffusivities, which we multiplied by our own heat capacities. For 19 oxide and nitride films the median was 0.8 too, but that range was 0.5 to 1.6, and it predicted the changes between one laboratory's films no better than assuming none. In–Zn and In–Ga–Zn oxides read 0.45 to 0.75, and no oxide of Hf or Zr could be checked. Other temperatures are nearly unchecked, and the cold values can be much lower still, as Si₃N₄'s was at 100 K.", "cautions": ["Some of these results are doubtful; see the notes after them."], "at_300_k_w_per_m_k": 0.699, "along_x_y_and_z_at_300_k_w_per_m_k": [0.68, 0.692, 0.727], "by_temperature_w_per_m_k": {"100 K": 0.397, "150 K": 0.518, "200 K": 0.6, "250 K": 0.657, "300 K": 0.699, "400 K": 0.756, "500 K": 0.791, "600 K": 0.813}, "notes_on_the_results": {"cautions": ["In this cell, some interpolated modes away from Γ are imaginary, and are left out."]}}, "dielectric_response": {"method": "Perturbation theory in r²SCAN+rVV10 by our DFT code, on a shifted 2×2×2 mesh, with the ions' part from the harmonic modes at Γ. One soft mode can dominate that part in a cell.", "known_error": "These weren't themselves checked against measurements. In 356 oxide cells both constants were a median 2% above those of a method in VASP, whose static constant erred by about 25% against measured oxides. That one was 1.6 to 1.8 times too high for five of nine films with much La or Zr, and only 0.4 to 0.6 of the four highest measured constants, those of Nb₂O₅, SrTa₂O₆, LaLuO₃ and a bismuth borate.", "electronic_dielectric_constant": 3.17, "static_dielectric_constant": 12.8, "mean_born_charges_e": {"La": 3.99, "O": -2.01, "Si": 3.24, "Y": 3.7, "Zr": 4.61}}, "run_times": ["r²SCAN+rVV10 relaxation, perturbation theory with a field and Allen–Feldman sums in our DFT code (100 atoms): 497 s on 16 vCPUs (AMD EPYC)."]}